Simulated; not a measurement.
{"formula": "YPd4Sn12", "space_group": "Im-3", "property": "Mössbauer parameters", "of": {"nucleus": "119Sn"}, "method": {"name": "r²SCAN", "program": "dft", "known_error": "In our tests its isomer shifts missed 27 measured ones by 0.12 mm/s on average, and its splittings were typically a quarter off, and too large for tin(II)."}, "notes": ["The parameters are for atoms at rest. Velocities are for the γ ray of 23.87 keV. The splitting has the sign of eQVzz, for the excited level's tabulated quadrupole moment Q of −132 mb (Stone, IAEA, INDC(NDS)-0833, 2021).", "The isomer shift is against CaSnO₃ or SnO₂, from the density at the nucleus by a straight line that is fitted to the measured shifts of 27 sites. How well it ranks similar crystals hasn't been tested.", "Spin–orbit coupling is left out, which can move the gradients at and beside Sn. In our tests it moved some heavy elements' by next to nothing, and Bi's in Bi₂Se₃ by over half.", "Where the asymmetry is near 1, the signs and Vzz's axis say little.", "The remaining notes are on the crystal's structure and ground state.", "r²SCAN puts grey tin, the reference for Sn, about 0.1 eV per atom too far below white tin, the metal (against the real difference in Mehl et al., arXiv:2010.07168). So a metal's formation energy can be about 0.1 eV too high for each Sn atom, as our fit to measured intermetallics also finds, with a wide scatter. That changes its energy above the hull only where elemental Sn is a competing phase."], "structure": {"cell": {"a": 9.425}, "sites": [["Y", "2a", 0, 0, 0], ["Pd", "8c", 0.25, 0.25, 0.25], ["Sn", "24g", 0, 0.1591, 0.3429]], "relaxed_in": "r²SCAN", "starting_structure": "a guess, made by putting other elements into a known structure and scaling its cell"}, "values": {"sites": {"Sn": {"isomer_shift_mm_per_s": 2.24, "quadrupole_splitting_mm_per_s": 0.78, "Vzz_1e21_V_per_m2": -8.29, "asymmetry": 0.93, "Vzz_axis": "along ⟨100⟩"}}}, "ground_state": {"method": "r²SCAN", "program": "dft", "energy_above_hull_meV_per_atom": 77, "magnetic_order": "none"}, "notes_on_the_results": {"notes": ["By Löwdin's projections, Sn's valence shell holds 1.51 s and 2.54 p electrons, of which the p orbital along the axis of Vzz holds 0.90 electrons, and the two across it 0.82 each on average. These counts move charge from anions to cations, so they compare only between sites with like neighbours, and to about 0.03 electron. In our tests an imbalance of under 0.2 electron followed the gradient poorly. In a few test crystals an s electron was worth about +3.6 mm/s of shift, and a p electron −0.4."]}, "run_times": {"this_property": ["r²SCAN single point with electric field gradients (17 atoms, 8×8×8 k-mesh): 18 s on 16 vCPUs (Intel Xeon).", "r²SCAN single point with electric field gradients (17 atoms, 6×6×6 k-mesh): 64 s on 4 vCPUs (Intel Xeon).", "r²SCAN single point (17 atoms, 6×6×6 k-mesh): 76 s on 4 vCPUs (Intel Xeon).", "Together these used 14 vCPU-minutes."]}}